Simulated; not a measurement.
{"property": "capture of carriers at a defect's level", "host": "monoclinic HfO₂", "formula": "HfO2", "space_group": "P2_1/c", "defect": "Nb on a site of Hf next to an interstitial O", "symbol": "Nb_Hf–O_i", "level": "(0/-1)", "method": "Every value is calculated by DFT, and not measured, in our plane-wave PAW DFT code. Each is under its method's name: the screened hybrid HSE06; DD-r²SCAN, which is r²SCAN with a share of 1/ε∞ = 0.22 of unscreened exact exchange; the middle-range hybrid HISS; or plain r²SCAN, whose gap is too narrow. The cell has 144 sites, on r²SCAN's lattice, with one mean-value k-point and smooth cutoffs centred on 510 eV (HSE06 and HISS) and 540 eV (DD-r²SCAN and r²SCAN). Each charge's start came from a search of many sites, shapes and spins in r²SCAN and HSE06, on an earlier build, or from further HSE06 relaxations that bettered it. HSE06 relaxed those starts. To find two states that a downhill path joins, one charge's structure is then given the other charge and relaxed. Each method relaxed both states at those spins, and followed each along the line through the minima, with closed shells kept unpolarised. Lower electronic states were searched for at both minima's structures, and not at the other points. The points take a looser SCF tolerance than the default, which moved a test's energy by under 0.2 meV. Where the carrier leaves its orbital on the defect, the difference of the two curves is extended as a straight line. Levels have Kumagai and Oba's correction (Phys. Rev. B 89, 195205), and count from that method's own band edges. The ions beyond the cell are added, as a second vibration that a point charge displaces, to the relaxation energies, Huang–Rhys factors, light, barriers and cross-sections. Cross-sections follow Alkauskas, Yan and Van de Walle (Phys. Rev. B 90, 075202), on each method's anharmonic curves. All take HSE06's electron–phonon coupling with the bands within 26 meV of the edge, uncorrected for the cell's charge, and a point charge's Sommerfeld factor at HSE06's harmonic mean mass. That analysis is by our own code. There is no spin–orbit coupling, dispersion term, vibrational entropy or narrowing of the gap by vibrations.", "lab_check": {"result": "This kind missed most of the marks that were set before it was compared with measurements. Only its levels passed. The figures are HSE06's, mostly for Si, Ge and GaN, and no gate oxide or silicon nitride was checked.", "levels": "Passed in HSE06 and DD-r²SCAN, and missed in the other two. 55 of 57 were found, and missed by 0.13 eV on average (10% of the gap), and by up to 0.67. DD-r²SCAN's missed by 0.13, HISS's by 0.18 and r²SCAN's by 0.28. Differences within a host missed by 0.14 eV, which is 90% of their mean size, though those over 0.2 eV had the right sign in 93% of pairs. The only three in oxides (Ga₂O₃ and ZnO) were all about 0.4 eV too shallow (34 to 71% of their depth). HSE06's gaps of GaN and AlN are 8% too narrow, and the other hybrids' 5 to 16% too wide. Oxides' gaps may be further off.", "relaxation_energies": "Missed. 20 were too large by 0.17 eV on average (53% of the measured mean), as an offset and not a factor, and the other hybrids' were larger still. In GaN about 0.07 eV of that comes from how the measured ones are defined. Changes within a host were good to 28%, and those over 0.1 eV had the right sign in 96% of pairs. Ten phonon energies were 37% too low, largely as they leave out the ions beyond the cell.", "light": "Missed. All 16 energies were too low, by 0.45 eV on average (17%; DD-r²SCAN's missed by 12% and HISS's by 11%) and by up to 1.3 in ZnO, though changes over 0.2 eV within a host all had the right sign. Ten widths in GaN were within 11% on average, but their order was unreliable.", "cross_sections": "Missed badly. 30 of 44 got a value. The 16 that release under three times their relaxation energy were off by a median factor of 10, and by up to 10⁵. The other 14 were off by a median factor of about 6,000, and by up to 10¹⁰ or more, nearly all too low, as were all 7 at attractive centres.", "barriers": "Missed. The cross-sections' own had a value for only 11, which missed by 0.02 eV on average, or as much as their size. Of the 16 classical barriers on the curves, 8 were under 0.1 eV, and the rest were 0.12 to 2.3 eV. So a high barrier or a small cross-section here doesn't show that the real capture is slow."}, "known_error": "A random sample, of 69 levels of 25 defects, was repeated in HSE06 in a cell about twice as large, at one k-point. In gaps over 2 eV the levels moved by 0.3% of the gap on average, the relaxation energies by 1.5% of their mean and the barriers by 5% of theirs. In narrower gaps those were 1.3%, 7% and 27%, the last mostly in a few cases. Cross-sections typically moved under twofold, but at worst by over 10⁵ (in Ge). By the later, fuller set of those repeats, about one in nine distances between the minima, and one in seven Huang–Rhys factors, moved by 10% or more. Searching 26 crossings in all coordinates changed their barriers by about 20% of their mean, and lowered 5 by over 0.1 eV. In a small cell, VASP's HSE06 repeated 172 sums of the two relaxation energies to 0.3% of their mean in the wider gaps, and to 0.5% in the narrower. In one more it ended in another electronic state, and was 55% higher. A barrier that rests on an extended curve is rough. Searching 61 defects again, with three times the random moves, found a lower state at 7 of their 183 stable charges (4%).", "definitions": "Q is the mass-weighted distance along the straight line from the higher charge's minimum (x = 0) to the lower's (x = 1). A charge's relaxation energy is its energy at the other's structure above its own minimum. Its phonon energy is from the cell's curvature along Q about that minimum, and its Huang–Rhys factor counts the phonons in its relaxation. A barrier on the curves is the least classical energy at which the two states meet, with the carrier at its band's edge. Tunnelling or a crossing off the line can make a real activation energy far lower, and a repulsive centre's field adds to it. Marcus's is (released − λ)²/4λ, for the mean relaxation energy λ, where the two are within twofold. A capture is inverted if it releases more than the final charge's relaxation energy. Light's energies are vertical ones, between the level and that band's edge. They're given where they lie in the gap and both charges keep the carrier on the defect, and don't show that it glows. A width is at half height, for a Gaussian. It takes one vibration along the line for all those in the cell, and so is narrower than they would give wherever soft and stiff ones both take part. A cross-section is for direct capture by many phonons alone, into one final structure, and is the coefficient over √(3kT/m), with the density-of-states mass. It leaves out capture through excited or hydrogen-like states, other vibrations, Auger capture and light, so a real one can be far larger. The carrier is taken to be in its band, though many oxides trap holes by themselves. A host's atom between the sites, with an empty site beside it, has sometimes just swung aside by about 1 Å, with its bonds whole. A small v is a vacancy.", "notes_with_values_in_HSE06_unless_they_name_another_method": ["In this host HSE06 traps a hole with no defect, about 0.11 eV from its band's edge. So a defect binds one only by as much as its level is deeper than that.", "Some of these results are doubtful; see the notes after them."], "band_gap_eV": {"HSE06": 5.72, "DD-r²SCAN": 6.58, "HISS": 6.58, "r²SCAN": 4.59}, "level_above_valence_band_eV": {"HSE06": 1.98, "DD-r²SCAN": 2.45, "HISS": 2.49, "r²SCAN": 1.27}, "distance_between_the_minima_u½Å": {"HSE06": 4.22, "DD-r²SCAN": 4.25, "HISS": 4.23, "r²SCAN": 4.13}, "longest_move_of_an_atom_Å": {"HSE06": 0.34, "DD-r²SCAN": 0.32, "HISS": 0.31, "r²SCAN": 0.34}, "part_of_each_relaxation_energy_from_ions_beyond_the_cell_eV": 0.28, "states": [{"charge": 0, "net_spin_μB": 1, "structure_in_HSE06": "One O lies between the sites, with 5 O at 2.03 to 2.64 Å and 3 Hf at 2.11 to 2.35 Å. One Nb lies on a 7-fold site of Hf, with 7 O at 1.93 to 2.33 Å. Those two atoms are 3.67 Å apart.", "relaxation_is_a_rough_one_from_an_extended_curve_in": "r²SCAN", "relaxation_energy_eV": {"HSE06": 1.54, "DD-r²SCAN": 1.62, "HISS": 1.71, "r²SCAN": 1.32}, "phonon_energy_meV": {"HSE06": 26, "DD-r²SCAN": 26, "HISS": 27, "r²SCAN": 24}, "Huang_Rhys_factor": {"HSE06": 53.0, "DD-r²SCAN": 55.0, "HISS": 57.0, "r²SCAN": 47.0}}, {"charge": -1, "net_spin_μB": 0, "structure_in_HSE06": "One O lies between the sites, with 3 Hf at 2.07 to 2.15 Å and 6 O at 2.31 to 2.68 Å. One Nb lies on a 7-fold site of Hf, with 7 O at 1.91 to 2.40 Å. Those two atoms are 3.38 Å apart.", "relaxation_energy_eV": {"HSE06": 1.89, "DD-r²SCAN": 1.93, "HISS": 2.01, "r²SCAN": 1.7}, "phonon_energy_meV": {"HSE06": 28, "DD-r²SCAN": 28, "HISS": 29, "r²SCAN": 27}, "Huang_Rhys_factor": {"HSE06": 60.0, "DD-r²SCAN": 62.0, "HISS": 63.0, "r²SCAN": 55.0}}], "electron_capture": {"reaction": "Nb_Hf–O_i(0) + e⁻ → Nb_Hf–O_i(-1)", "centre": "neutral", "energy_released_eV": {"HSE06": 3.74, "DD-r²SCAN": 4.13, "HISS": 4.08, "r²SCAN": 3.32}, "barrier_rests_on_an_extended_curve_in": "HSE06", "Marcus's_barrier_eV": {"HSE06": 0.6, "DD-r²SCAN": 0.78, "HISS": 0.67, "r²SCAN": 0.54}, "emitted_light_eV": {"HSE06": 1.85, "DD-r²SCAN": 2.2, "HISS": 2.08, "r²SCAN": 1.62}, "its_width_at_0_K_eV": {"HSE06": 0.62, "DD-r²SCAN": 0.63, "HISS": 0.65, "r²SCAN": 0.58}, "absorbed_light_that_frees_the_carrier_eV": {"HSE06": 5.28, "DD-r²SCAN": 5.75, "HISS": 5.79}, "doubts_on_the_cross_section": "The coupling along the line is very weak, as it is where symmetry forbids it, so other vibrations, or a band just past the edge, may carry the capture. With the coupling at Nb_Hf–O_i(0) instead, HSE06 gives 2.9e-22 cm².", "direct_multiphonon_cross_section_at_300_K_cm²": {"HSE06": 3.6e-21, "DD-r²SCAN": 4.9e-23, "HISS": 6.6e-22, "r²SCAN": 1.1e-20}, "its_range_among_the_hybrids_in_decades": 1.9, "in_HSE06": {"coupling_eV_per_u½Å": 0.0039, "coupling_taken_at": "Nb_Hf–O_i(-1)", "Sommerfeld_factor_at_300_K": 1.0, "coefficient_at_300_K_cm³_per_s": 3.4e-14, "cross_section_cm²": {"150 K": 1.1e-22, "450 K": 4.7e-20}, "its_activation_energy_near_300_K_eV": 0.16}}, "hole_capture": {"reaction": "Nb_Hf–O_i(-1) + h⁺ → Nb_Hf–O_i(0)", "centre": "attractive", "energy_released_eV": {"HSE06": 1.98, "DD-r²SCAN": 2.45, "HISS": 2.49, "r²SCAN": 1.27}, "barrier_rests_on_an_extended_curve_in": "HSE06, DD-r²SCAN and r²SCAN", "barrier_on_the_curves_eV": {"HSE06": 0.04, "r²SCAN": 0.0}, "Marcus's_barrier_eV": {"HSE06": 0.01, "DD-r²SCAN": 0.06, "HISS": 0.05, "r²SCAN": 0.01}, "emitted_light_eV": {"HSE06": 0.44, "DD-r²SCAN": 0.83, "HISS": 0.78}, "its_width_at_0_K_eV": {"DD-r²SCAN": 0.53, "HISS": 0.55}, "absorbed_light_that_frees_the_carrier_eV": {"HSE06": 3.87, "DD-r²SCAN": 4.38, "HISS": 4.5, "r²SCAN": 2.97}, "doubts_on_the_cross_section": "With the coupling at Nb_Hf–O_i(-1) instead, HSE06 gives 1.8e-15 cm². A value over 1.4e-14 cm² passes what s-wave scattering allows at 300 K, so it only shows that the capture is very fast.", "direct_multiphonon_cross_section_at_300_K_cm²": {"HSE06": 2.4e-14, "DD-r²SCAN": 1.8e-15, "HISS": 3e-15, "r²SCAN": 7.1e-14}, "its_range_among_the_hybrids_in_decades": 1.1, "in_HSE06": {"coupling_eV_per_u½Å": 0.0088, "coupling_taken_at": "Nb_Hf–O_i(0)", "Sommerfeld_factor_at_300_K": 15.0, "coefficient_at_300_K_cm³_per_s": 1.6e-07, "cross_section_cm²": {"150 K": 3.5e-14, "450 K": 2e-14}, "its_activation_energy_near_300_K_eV": -0.01}}, "agreement_between_methods": {"the_level_lies": {"in the gap's lower half": "HSE06, DD-r²SCAN, HISS and r²SCAN"}, "the_lower_barrier_on_the_curves_is": {"the hole's": "HSE06, DD-r²SCAN, HISS and r²SCAN"}, "the_electron's_capture_is": {"inverted": "HSE06, DD-r²SCAN, HISS and r²SCAN"}, "the_hole's_capture_is": {"inverted": "HSE06, DD-r²SCAN and HISS", "not inverted": "r²SCAN"}, "range_of_λ_among_the_hybrids_as_percent_of_its_mean": 8}, "atoms_in_HSE06": {"orbital_that_takes_the_carrier": "By Löwdin's projections at x = 0.5 and one k-point, which can make like atoms differ, it has 50% on O1 (mostly p) and 31% on O5 (mostly p), and 1% on the half of the atoms that is furthest from the defect.", "bonds_and_near_distances_that_change_most_Å_from_0_to_-1": ["O1–O5 2.03 → 2.37", "Hf3–O1 2.352 → 2.067", "Hf4–O3 3.181 → 2.924", "O14–Hf3 2.218 → 2.426", "Hf1–O13 2.274 → 2.406", "O12–Hf3 2.303 → 2.407", "O11–Hf3 2.339 → 2.439"], "columns": "atom | place at x = 0, in Å from the defect's middle | move to x = 1, in Å | moments at x = 0 and 1, in μB | Bader charges likewise", "nearest_atoms": ["O1 | -0.22 -0.09 -1.82 | 0.10 0.14 0.29 | 0.55 0.00 | -0.98 -1.33", "Nb1 | 0.22 0.09 1.82 | -0.01 -0.04 0.01 | 0.00 0.00 | 2.94 2.93", "O2 | -0.98 -1.16 2.65 | -0.04 0.07 0.10 | 0.00 0.00 | -1.27 -1.26", "O3 | -0.64 -0.79 0.31 | -0.07 -0.22 0.13 | 0.02 0.00 | -1.26 -1.27", "O4 | -1.32 1.26 1.46 | 0.04 -0.02 -0.05 | 0.00 0.00 | -1.29 -1.29", "O5 | 0.12 -1.65 -3.09 | 0.01 -0.04 -0.04 | 0.37 0.00 | -1.13 -1.34", "O6 | 1.75 -0.83 0.82 | -0.02 0.02 0.01 | 0.00 0.00 | -1.35 -1.34", "O7 | 0.88 1.60 3.12 | 0.00 -0.01 0.00 | 0.00 0.00 | -1.38 -1.38", "Hf1 | 1.05 0.23 -3.47 | -0.08 -0.05 0.09 | 0.00 0.00 | 2.77 2.77", "O8 | 1.35 -0.84 3.37 | -0.01 -0.02 0.01 | 0.00 0.00 | -1.37 -1.37", "Hf2 | 0.63 -1.90 -0.95 | -0.05 0.04 -0.02 | 0.00 0.00 | 2.77 2.75", "O9 | 1.30 1.70 0.53 | 0.01 0.03 0.00 | 0.00 0.00 | -1.39 -1.39", "Hf3 | -2.05 0.54 -0.48 | 0.17 -0.04 -0.06 | 0.01 0.00 | 2.79 2.77", "O10 | -1.07 2.21 -1.11 | -0.09 0.13 0.03 | 0.03 0.00 | -1.34 -1.35", "O11 | -3.31 1.65 -2.10 | -0.01 0.00 -0.01 | 0.00 0.00 | -1.41 -1.41", "O12 | -3.30 -0.93 0.77 | -0.01 0.00 -0.01 | 0.00 0.00 | -1.40 -1.40", "Hf4 | -2.66 -2.39 2.18 | 0.02 0.02 -0.01 | 0.00 0.00 | 2.78 2.78", "O13 | 2.22 1.75 -4.69 | 0.00 0.01 0.00 | 0.00 0.00 | -1.41 -1.41", "O14 | -3.65 1.70 0.51 | -0.02 0.02 0.03 | 0.00 0.00 | -1.41 -1.42"]}, "curves_in_HSE06": {"columns": "x | Q in u½Å | the cell's energy in eV above its own minimum, of Nb_Hf–O_i(0) | of Nb_Hf–O_i(-1). Brackets mark a point that the curve leaves out, as one charge's electrons are changing their state there or before it, and a dash one that wasn't obtained.", "points": ["-1.24 | -5.24 | 2.614 | –", "-0.94 | -3.97 | 1.423 | (5.481)", "-0.64 | -2.69 | 0.620 | (4.142)", "-0.33 | -1.37 | 0.153 | 2.788", "0.00 | 0.00 | 0.000 | 1.601", "0.25 | 1.05 | 0.084 | 0.906", "0.50 | 2.11 | 0.327 | 0.407", "0.75 | 3.16 | 0.722 | 0.103", "1.00 | 4.22 | 1.254 | 0.000", "1.29 | 5.45 | (1.896) | 0.146", "1.59 | 6.71 | – | 0.609", "1.89 | 7.96 | – | 1.410", "2.19 | 9.24 | – | 2.609"]}, "host_crystal": {"primitive_cell_Å": ["5.1136 0.0000 -0.0068", "0.0000 5.1816 0.0000", "-0.8647 0.0000 5.2237"], "supercell_matrix": [[-1, 2, -1], [1, 2, 1], [2, -1, -1]], "nearest_image_Å": 12.4, "means_over_directions_in_r²SCAN": {"optical_permittivity": 4.55, "static_permittivity": 17.6, "mean_longitudinal_optical_phonon_meV": 83}, "masses_of_one_band_and_valley_in_HSE06": {"electron": {"density_of_states": 1.6, "harmonic_mean": 1.3}, "hole": {"density_of_states": 3.1, "harmonic_mean": 2.7}}}, "notes_on_the_results": {"notes_with_values_in_HSE06_unless_they_name_another_method": ["Nb_Hf–O_i(0) is never the lowest charge (a negative U), by at least 0.33 eV: +1 and -1 are equal at 2.08 eV from the valence band's edge.", "This Nb_Hf–O_i(-1) lies 0.23 eV above the lowest that was found at that charge, and so is metastable. The level between the two charges' lowest states is at 1.75 eV from the valence band's edge."]}, "run_times": ["HSE06 relaxation and search for lower electronic states in our DFT code, 4 runs (145 atoms): 35 to 50 s each on one H100.", "HSE06 in our DFT code: both charges' relaxations, the points of both curves, and the searches for lower electronic states (145 atoms): 219 s on one H100.", "HSE06 relaxation of the perfect supercell, and band edges in the primitive cell, in our DFT code (144 atoms): 19 s on one H200.", "HSE06 electron–phonon couplings with the band edges in our DFT code (145 atoms): 148 s on one H100.", "DD-r²SCAN in our DFT code: both charges' relaxations, the points of both curves, and the searches for lower electronic states (145 atoms): 297 s on one H100.", "DD-r²SCAN relaxation of the perfect supercell, and band edges in the primitive cell, in our DFT code (144 atoms): 17 s on one H200.", "HISS in our DFT code: both charges' relaxations, the points of both curves, and the searches for lower electronic states (145 atoms): 354 s on one H100.", "HISS relaxation of the perfect supercell, and band edges in the primitive cell, in our DFT code (144 atoms): 49 s on one H200.", "r²SCAN in our DFT code: both charges' relaxations, the points of both curves, and the searches for lower electronic states (145 atoms): 1,141 s on 32 vCPUs (AMD EPYC 9755).", "r²SCAN relaxation of the perfect supercell, and band edges in the primitive cell, in our DFT code (144 atoms): 20 s on 32 vCPUs (AMD EPYC)."]}